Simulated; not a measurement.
{"series": "The (11-29)[1-100] symmetric tilt boundary in hcp crystals", "what_changes": "the crystal", "about": "These values are gathered from the members' own records, and the series may have further members that aren't given here. A pair of members is compared in the methods that have both. The methods disagree on it if two put it in opposite orders, each by more than any stated margin, and it's otherwise too close to tell if one is within that margin. Signs are counted likewise. A percentage is null where the mean size is within the margin. Agreement between methods doesn't show that they're right.", "quantities": [{"quantity": "the boundary's energy, in J/m²", "methods_and_checks": [{"for": ["Co"], "about": "DFT at 0 K in the DFT code, on the lowest form that a search with potentials found, but for any that was set aside. The parted faces keep the boundary's repeat, with no larger reconstruction, and may keep part of the boundary. This sort missed its lab check, of clean boundaries in metals. The median of three of our higher-energy boundaries stood for a polycrystal. The energies were measured hot, and ours are at 0 K. Works of separation are unchecked."}, {"for": ["Ru"], "about": "DFT at 0 K in the DFT code, on the lowest form that a search with potentials found, but for any that was set aside. r²SCAN relaxed it, and PBEsol and RPBE are single points, scaled to their own bulk volumes. The parted faces keep the boundary's repeat, with no larger reconstruction, and may keep part of the boundary. This sort missed its lab check, of clean boundaries in metals. The median of three of our higher-energy boundaries stood for a polycrystal. The energies were measured hot, and ours are at 0 K. Works of separation are unchecked."}], "members": [{"member": "Co"}, {"member": "Ru", "r²SCAN": 2.138, "PBEsol": 2.294, "RPBE": 1.956}]}, {"quantity": "the work of separation, in J/m²", "methods_and_checks": [{"for": ["Co"], "about": "DFT at 0 K in the DFT code, on the lowest form that a search with potentials found, but for any that was set aside. The parted faces keep the boundary's repeat, with no larger reconstruction, and may keep part of the boundary. This sort missed its lab check, of clean boundaries in metals. The median of three of our higher-energy boundaries stood for a polycrystal. The energies were measured hot, and ours are at 0 K. Works of separation are unchecked."}, {"for": ["Ru"], "about": "DFT at 0 K in the DFT code, on the lowest form that a search with potentials found, but for any that was set aside. r²SCAN relaxed it, and PBEsol and RPBE are single points, scaled to their own bulk volumes. The parted faces keep the boundary's repeat, with no larger reconstruction, and may keep part of the boundary. This sort missed its lab check, of clean boundaries in metals. The median of three of our higher-energy boundaries stood for a polycrystal. The energies were measured hot, and ours are at 0 K. Works of separation are unchecked."}], "members": [{"member": "Co"}, {"member": "Ru", "r²SCAN": 4.46, "PBEsol": 4.77, "RPBE": 3.67}]}, {"quantity": "the excess volume, in Å³/Å²", "methods_and_checks": [{"for": ["Co"], "about": "DFT at 0 K in the DFT code, on the lowest form that a search with potentials found, but for any that was set aside. The parted faces keep the boundary's repeat, with no larger reconstruction, and may keep part of the boundary. This sort missed its lab check, of clean boundaries in metals. The median of three of our higher-energy boundaries stood for a polycrystal. The energies were measured hot, and ours are at 0 K. Works of separation are unchecked."}, {"for": ["Ru"], "about": "DFT at 0 K in the DFT code, on the lowest form that a search with potentials found, but for any that was set aside. r²SCAN relaxed it, and PBEsol and RPBE are single points, scaled to their own bulk volumes. The parted faces keep the boundary's repeat, with no larger reconstruction, and may keep part of the boundary. This sort missed its lab check, of clean boundaries in metals. The median of three of our higher-energy boundaries stood for a polycrystal. The energies were measured hot, and ours are at 0 K. Works of separation are unchecked."}], "members": [{"member": "Co"}, {"member": "Ru", "r²SCAN": 0.32}]}]}